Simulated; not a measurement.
{"formula": "KBiS2", "space_group": "R-3m", "property": "point defect", "of": {"defect": "interstitial H"}, "method": {"name": "r²SCAN+rVV10 supercell at one k-point, searched from several starting structures in PBEsol, corrected for its size, and set against HSE06's band edges", "program": "VASP 6.6.1, with our DFT code for the band edges and the permittivity, and pydefect 0.10.1 for the correction", "known_error": "Hydrogen's levels were 0.07 eV from measured ones on average in eight semiconductors; formation energies were 0.5 eV off for Schottky and Frenkel pairs, nearly all in halides, and a like calculation of neutral oxygen vacancies was 0.8 eV off."}, "notes": ["Charges from +1 to −1 were calculated, in a supercell of 48 atoms whose images lie 11.3 Å apart. There, at one mean-value k-point, away from Γ, VASP relaxed ten defect structures with PBEsol, and then, with r²SCAN+rVV10, the best at each charge that the defect held. A relaxation stops, often at its first step in the second functional, once it is predicted to gain under 4 meV more in the first or 8 meV in the second, and that gain is counted. One that runs out of steps may have up to 50 meV left. The size correction (after Kumagai and Oba) uses a static permittivity of 8 to 60 by axis.", "Only its likeliest places were calculated, so a lower one may have been missed. Only the nearest neighbours are listed, so longer bonds may be left out.", "The remaining notes are on the crystal's structure and ground state.", "Without spin–orbit coupling, the gap in r²SCAN+rVV10 of a compound of Pb, Bi or Po can be far wider than the real one, as it is in PbTe and Bi₂Te₃.", "With spin–orbit coupling a gap in r²SCAN+rVV10 is usually too narrow, so it needn't be nearer the real one than the gap without."], "caution": "Some of these results are doubtful; see the notes after them.", "structure": {"cell": {"a": 4.105, "c": 22.032}, "sites": [["K", "3a", 0, 0, 0], ["Bi", "3b", 0, 0, 0.5], ["S", "6c", 0, 0, 0.2382]], "relaxed_in": "r²SCAN+rVV10", "starting_structure": "a measured one from the Crystallography Open Database"}, "values": {"host_band_gap_eV": 2.14, "stable_charges": [1, -1], "transition_levels": [{"charges": "+1/-1", "above_valence_band_eV": 1.89, "below_conduction_band_eV": 0.25}], "formation_energy_with_fermi_level_at_valence_band_top_eV": {"+1": -0.14, "-1": 3.64}, "formation_energy_with_fermi_level_in_mid_gap_eV": 0.93, "growth_for_these_energies": {"favours_the_defect": "most", "chemical_potentials_from_elements_at_0_K_eV": {"H": -0.71}, "in_equilibrium_with": ["H₂ gas at 1000 K and 1 bar"]}}, "ground_state": {"method": "r²SCAN+rVV10", "program": "our DFT code", "energy_above_hull_meV_per_atom": 0, "magnetic_order": "none"}, "notes_on_the_results": {"notes": ["Aligned by the mean electrostatic potential, HSE06's valence-band top lies 0.27 eV below r²SCAN+rVV10's, and its conduction-band bottom 0.09 eV above r²SCAN+rVV10's, whose gap is 1.78 eV with the supercell's settings. These values leave out spin–orbit coupling, which narrows the ground state's gap by 0.55 eV. Unless it is said below, a deep level stays put while those edges move, so its depth changes by that edge's shift.", "The level (+1/−1) takes more than one electron at once (negative U), and there the charge 0 lies 0.23 eV higher with its electron self-trapped (and its self-interaction taken out).", "At a charge of +1, it has 1 S at 1.36 Å. At a charge of −1, it has 1 Bi at 1.93 Å and 3 K at 2.55 to 2.59 Å.", "These further numbers aren't settled. The distortion that traps the electron costs 0.85 eV, so that its light would peak at 1.27 eV.", "With the Fermi level at the valence-band top, the formation energy is 1.98 eV at a charge of 0. By these runs that charge is never stable.", "H₂ is taken as no richer than at 1000 K and 1 bar, and all else is at 0 K. Steam and hydrogen's other gaseous compounds are counted only as solids at 0 K, so in a crystal that hydrogen reduces easily the true formation energy is higher. With the Fermi level less than 0.14 eV above the valence-band top its energy is below zero, so it would form until it had pushed the Fermi level back.", "The remaining notes are on the crystal's structure and ground state.", "Learned potentials relaxed some other structures of this formula and put them higher, and DFT didn't calculate them, so one may still be lower."]}, "run_times": {"this_property": ["Our DFT code, r²SCAN single point, 2 runs (4 atoms): 4 s (100 k-points) and 6 s (392 k-points) on 4 vCPUs (AMD EPYC).", "Our DFT code, r²SCAN single point with band energies, 4 runs (4 atoms, 100 k-points): from 4 s (bands at 15 k-points) to 7 s (bands at 69 k-points) on 4 vCPUs (AMD EPYC), summing to 22 s.", "Our DFT code, HSE06 single point with band energies (4 atoms, 100 k-points, bands at 5 k-points): 34 s on 16 vCPUs (AMD EPYC).", "Our DFT code, r²SCAN single point with band energies (4 atoms, 196 k-points, bands at 4 k-points): 7 s on 4 vCPUs (AMD EPYC).", "Our DFT code, r²SCAN DFPT Γ-point phonons, permittivity and Born charges with their ground state (4 atoms, 196 k-points, further k-points of its own for the field's response): 22 s on 4 vCPUs (AMD EPYC).", "Our DFT code, r²SCAN DFPT Γ-point phonons with their ground state (4 atoms, 578 k-points): 13 s on 16 vCPUs (AMD EPYC).", "pydefect, finite-size charge corrections, 13 runs: 2 to 3 s each on 4 vCPUs (AMD EPYC), summing to 28 s.", "Its runs, timed or not, include those on the perfect crystal, and any on an element, but not those behind its hull of competing phases."]}}